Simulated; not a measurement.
{"material": "amorphous Ta₀.₆Si₀.₄O₂.₃ on In₂AsP", "family": "amorphous insulators on silicon, germanium and other cubic channels", "design": {"channel": "In2AsP", "host": "Ta", "guest": "Si", "share": 0.4, "nitrogen": 0}, "what": "band alignment of amorphous Ta₀.₆Si₀.₄O₂.₃ and In₂AsP(001), as the mean of 10 stacks", "method": "A stack is periodic, with two abrupt interfaces on In₂AsP(001), and has no native oxide, interlayer, hydrogen or fixed charge. Both of the channel's faces end in In. The insulator has just enough extra anions to take the electrons of the faces' cut bonds. The channel is an unstrained, ordered cell of eight atoms, and not a random alloy. The insulator was melted and quenched between the faces by the learned potential PET-MAD, with every mass set to 25 u, under restraints that keep the channel whole, its back bonds free of anions, the anions apart and the film unpolarised. Then r²SCAN relaxed it for up to about eight steps at one k-point, with the channel's inner planes held, and lined up the two sides by the potentials at their atoms. The insulator's edges are medians over 6 cells of the glass alone, which PET-MAD quenched and r²SCAN relaxed. They are from PBE0 with 1/ε∞ of exact exchange, in one snapshot of PET-MAD's zero-point and 300 K vibrations. The channel's edges are HSE06's at r²SCAN's lattice, with the valence edge raised as spin–orbit coupling raises r²SCAN's. The code is our DFT code, but for the channel's lattice and spin–orbit shift and the glass's ε∞, which are VASP's. The optical permittivity is from r²SCAN in VASP.", "check_against_measurements": {"summary": "This method failed its check, against internal photoemission from one group on 12 channels and photoemission from seven groups on silicon. Between channels, a change in the insulator's conduction edge over the channel's valence edge was 0.68 eV off (root mean square), where 0.5 was allowed and predicting no change gives 0.70. A change of insulator was 0.69 eV off for electrons, against 0.64, and 0.87 for holes, against 0.92. Without silica, both were about twice as far off as predicting no change. Against internal photoemission, the conduction edges of insulators other than silica lay 0.5 eV too low on silicon, on average, and 0.5 eV too high on germanium. Barriers for holes were 0.7 eV too high on average, and Al₂O₃'s and HfO₂'s on silicon 0.9 to 2.3 eV too high. Nine of the alloy channels weren't compared, SiGe among them. The channel's gap, which the barrier for electrons subtracts, is unchecked, as are the density, the permittivity and the bonds.", "properties": {}}, "caveats": ["The potential feels no long-range field, and it sets where the ions near the interface end up, and so the interface's dipole. Melting eight pairs again in r²SCAN moved their mean barriers by up to 0.7 eV, and the standard errors leave that out.", "A stack has a gap if r²SCAN gives it over 0.3 eV at its one k-point. The others are averaged in, and the mean is unsound if they are the majority.", "By our own rule, a cell is partly crystallised if its cations' strongest Bragg peak is over half a perfect crystal's. Glassy ones have 0.15 to 0.4 of it, and some lie between.", "The hybrid's gaps of these glasses can miss those of real films by about 2 eV either way. Silica's is 9.9 eV against a measured 8.9 (Afanas'ev and Stesmans, 2000)."], "percent_of_stacks_with_a_gap": 100.0, "channel_gap_ev": 0.743, "values": {"electron_barrier_ev": 2.544, "hole_barrier_ev": 3.091, "insulator_gap_ev": 6.378, "density_g_cm3": 5.042, "optical_permittivity": 3.119}, "standard_errors_of_sampling": {"electron_barrier_ev": 0.126, "hole_barrier_ev": 0.128, "insulator_gap_ev": 0.055, "density_g_cm3": 0.036, "optical_permittivity": 0.009}, "standard_deviation_between_stacks_ev": 0.345, "with_the_glass_edges_from": {"r2scan": {"electron_barrier_ev": 1.705, "hole_barrier_ev": 1.789}, "hse06": {"electron_barrier_ev": 2.049, "hole_barrier_ev": 2.533}, "dielectric_dependent_pbe0_at_rest": {"electron_barrier_ev": 2.656, "hole_barrier_ev": 3.378}}, "partly_crystallised_but_counted_with_the_rest": {"stacks": "0 of 10", "cells_of_the_glass": "0 of 6"}, "definitions": "The barrier for holes is the channel's valence edge less the insulator's, and that for electrons is the insulator's conduction edge less the channel's. By our own rule, the glass's valence edge passes over one filled level for every 20 anions, which in oxides usually puts it 0.2 to 0.7 eV under the highest, and with nitrogen can put it further. Its conduction edge passes over up to as many empty levels that are spread over fewer than ten atoms.", "run_times": ["r²SCAN and HSE06 on the channel's crystal in our DFT code (8 atoms): 118 s on 16 vCPUs (AMD EPYC).", "melt, quench and vibrations of the glass with PET-MAD, 6 runs (99 atoms): 1,942 to 2,043 s each on 4 vCPUs (AMD EPYC).", "r²SCAN relaxation of the glass in our DFT code, 6 runs (99 atoms): 217 to 488 s each on 16 vCPUs (AMD EPYC, Intel Xeon).", "levels of the glass in our DFT code, once with HSE06 and twice with dielectric-dependent PBE0, 6 runs (99 atoms): 219 to 528 s each on 16 vCPUs (AMD EPYC, Intel Xeon).", "melt and quench of the insulator on the channel with PET-MAD, 10 runs (255 atoms): 766 to 1,363 s each on 16 vCPUs (AMD EPYC, Intel Xeon).", "r²SCAN relaxation of the stack in our DFT code, 10 runs (255 atoms): 308 to 618 s each on 16 vCPUs (AMD EPYC, Intel Xeon)."]}